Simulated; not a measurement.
{"formula": "LaYCo3", "space_group": "Cmcm", "property": "Bader charges", "method": {"name": "r²SCAN, with Bader's analysis of the density", "program": "our DFT code", "known_error": "In our tests on over 100 crystals, our DFT code's and VASP's mean charges of an element differed by 0.01 e in the median, and by about 0.3 e at most, in perchlorates, where our DFT code's match a calculation with all the electrons."}, "notes": ["Sites are numbered by element in the order of the structure's list, and are given only where an element's atoms differ by 0.05 e or more.", "A Bader charge is not an oxidation state: in a salt it's usually smaller, and in an alloy it also counts how the atoms share the space.", "Our own script averages the atoms' charges, and gives any maximum of the density on a bond between two like atoms of a non-metal or metalloid to those atoms.", "Electrons between the atoms, as in an electride, count as an atom's unless the density has a maximum there.", "The remaining notes are on the crystal's structure and ground state.", "r²SCAN puts the magnetic metals Cr, Fe and Co too low in energy beside many of their compounds, so one that has been made can seem unstable, most of all where that element is among its competing phases.", "r²SCAN can give a metal moments that are too large, or that the real one lacks, and can choose the wrong order."], "caution": "The crystal's structure or ground state is in some doubt; see the notes after the results.", "values": {"mean_charges_e": {"La": 1.39, "Y": 1.47, "Co": -0.96}, "charges_of_unlike_sites_e": {"Co1": -0.83, "Co2": -0.7, "Co3": -1.33}, "mean_basin_volumes_Å3": {"La": 21.8, "Y": 17.7, "Co": 20.3}}, "structure": {"cell": {"a": 4.278, "b": 23.612, "c": 3.975}, "sites": [["La", "4c", 0, 0.0726, 0.25], ["Y", "4c", 0, 0.7933, 0.25], ["Co", "4c", 0, 0.3772, 0.25], ["Co", "4c", 0, 0.4754, 0.25], ["Co", "4c", 0, 0.669, 0.25]], "relaxed_in": "r²SCAN", "starting_structure": "a calculated one from the Alexandria database"}, "ground_state": {"method": "r²SCAN", "program": "our DFT code", "energy_above_hull_meV_per_atom": 88, "magnetic_order": "antiferromagnetic"}, "notes_on_the_results": {"notes": ["The remaining notes are on the crystal's structure and ground state.", "In its magnetic order, a distortion shifts atoms by up to 0.03 Å, which is averaged out in the structure that is given."]}, "run_times": {"this_property": ["Our DFT code, r²SCAN single point with Bader charges (20 atoms, 240 k-points, spin-polarised): 94 s on 16 vCPUs (AMD EPYC)."]}}